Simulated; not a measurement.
{"formula": "La4Zr3O12", "space_group": "P1", "property": "point defect", "of": {"defect": "F on O's site", "site": ["O", "1a", 0.663, 0.4872, 0.1846]}, "method": {"name": "r²SCAN supercell at one k-point, searched from several starting structures in PBEsol, relaxed in VASP, given its energies by single points in our DFT code, corrected for its size, and set against HSE06's band edges", "program": "VASP 6.6.1 for the supercells' structures, with our DFT code for their energies, our DFT code for the band edges and the permittivity, and pydefect 0.10.1 for the correction", "known_error": "Twenty donors' levels were 0.15 eV from measured ones on average, but the seven deeper than 0.1 eV were 0.4 off and the worst 1.4; formation energies were 0.5 eV off for Schottky and Frenkel pairs, nearly all in halides, and a like calculation of neutral oxygen vacancies was 0.8 eV off. All those tests but the oxygen vacancies' had VASP's energies for the supercells, and not our DFT code's. The cells weren't relaxed again in our DFT code, which would usually change the energies only slightly. A capture's relaxation and emission peak are more sensitive to that."}, "notes": ["The remaining notes are on the crystal's structure and ground state.", "The gap in r²SCAN is typically 20 to 30% too narrow, by our tests."], "caution": "Some of these results are doubtful; see the notes after them.", "values": {"host_band_gap_eV": 5.47, "stable_charges": [1, 0, -1], "transition_levels": [{"charges": "+1/0", "above_valence_band_eV": 4.52, "below_conduction_band_eV": 0.95}, {"charges": "0/-1", "above_valence_band_eV": 5.33, "below_conduction_band_eV": 0.15}], "formation_energy_with_fermi_level_at_valence_band_top_eV": {"+1": -3.87, "0": 0.65, "-1": 5.98}, "formation_energy_with_fermi_level_in_mid_gap_eV": -1.14, "growth_for_these_energies": {"favours_the_defect": "most", "chemical_potentials_from_elements_at_0_K_eV": {"F": -6.17, "O": -5.8}, "in_equilibrium_with": ["the phases into which the crystal would decompose, in its place", "solid La₂O₃ from the Materials Project", "solid La₂Zr₂O₇ from the Materials Project", "solid Zr₃O from the Materials Project", "solid LaOF from the Materials Project"]}, "unpaired_electrons": {"+1": 0, "0": 1, "-1": 0}, "capture_of_a_carrier": {"charge_before": 0, "captures": "hole", "zero_phonon_line_eV": 4.52, "relaxation_energy_eV": 0.97, "mean_phonon_energy_meV": 46, "huang_rhys_factor": 21.0, "classical_barrier_to_nonradiative_capture_eV": 3.27, "emission_peak_if_radiative_eV": 3.56, "emission_width_at_300_K_eV": 0.59}}, "structure": {"cell": {"a": 6.622, "b": 6.635, "c": 6.638, "alpha": 98.03, "beta": 98.81, "gamma": 100.44}, "sites": [["La", "1a", 0, 0, 0], ["La", "1a", 0.0981, 0.2662, 0.5671], ["La", "1a", 0.4024, 0.788, 0.7201], ["La", "1a", 0.5629, 0.0938, 0.2636], ["Zr", "1a", 0.3245, 0.5352, 0.1561], ["Zr", "1a", 0.7177, 0.4068, 0.8758], ["Zr", "1a", 0.8445, 0.7008, 0.4631], ["O", "1a", 0.023, 0.3791, 0.9584], ["O", "1a", 0.1016, 0.9446, 0.6737], ["O", "1a", 0.1052, 0.5824, 0.4159], ["O", "1a", 0.275, 0.2513, 0.2676], ["O", "1a", 0.2855, 0.81, 0.0546], ["O", "1a", 0.3974, 0.4544, 0.8392], ["O", "1a", 0.5244, 0.7588, 0.4076], ["O", "1a", 0.6384, 0.0971, 0.9184], ["O", "1a", 0.663, 0.4872, 0.1846], ["O", "1a", 0.7522, 0.3183, 0.5696], ["O", "1a", 0.7701, 0.6994, 0.7692], ["O", "1a", 0.8801, 0.9529, 0.3097]], "relaxed_in": "r²SCAN", "starting_structure": "a guess, made by putting other elements into another crystal's structure, and relaxing or resizing it with learned potentials"}, "ground_state": {"method": "r²SCAN", "program": "our DFT code", "energy_above_hull_meV_per_atom": 65, "magnetic_order": "none"}, "notes_on_the_results": {"notes": ["Charges from +1 to −1 were calculated, in a supercell of 57 atoms whose images lie 9.5 Å apart. There, at one mean-value k-point, away from Γ, VASP relaxed 13 defect structures with PBEsol, and then, with r²SCAN, the best at each charge that the defect held. A relaxation stops, often at its first step in the second functional, once it is predicted to gain under 4 meV more in the first or 8 meV in the second, and that gain is counted. One that runs out of steps may have up to 50 meV left. The size correction (after Kumagai and Oba) uses a static permittivity of 22 to 30 by axis. Of three sites it is on the one that is lowest at a charge of +1, by 0.01 and 0.34 eV in PBEsol. Its other charges were started only there, and on another site its levels may differ. Of the twelve sites that O has, only three were calculated.", "Aligned by the mean electrostatic potential, HSE06's valence-band top lies 0.70 eV below r²SCAN's, and its conduction-band bottom 0.38 eV above r²SCAN's, whose gap is 4.39 eV with the supercell's settings. Unless it is said below, a deep level stays put while those edges move, so its depth changes by that edge's shift.", "The formation energies and levels are from single points in our DFT code with r²SCAN, at the same k-point, on the structures that VASP relaxed: the perfect cell's and the defect's at charges of +1, 0 and −1, and also as the trapped electron distorts it. The elements' energies are our DFT code's too, as the chemical potentials are. The structures, the spins, the orbitals that decide which states count and the relaxation that follows a capture are VASP's. So are r²SCAN's own gap and band edges above, and the energy by which the perfect crystal traps a carrier, which therefore compares only roughly with the energies here.", "At a charge of +1, it has 2 Zr at 2.20 to 2.23 Å, 1 O at 2.64 Å and 1 La at 2.80 Å, where O had 3 Zr at 2.15 to 2.30 Å, 1 O at 2.56 Å and 1 La at 2.72 Å (of which 1 Zr is now 3.03 Å away), and lies 0.4 Å off the site. At a charge of 0, with one unpaired electron and 68% of the atoms' spin on one Zr and two La, it has 2 Zr at 2.18 to 2.23 Å, 1 O at 2.64 Å and 1 La at 2.82 Å, where O had 3 Zr at 2.15 to 2.30 Å, 1 O at 2.56 Å and 1 La at 2.72 Å (of which 1 Zr is now 3.14 Å away), and lies 0.5 Å off the site. At a charge of −1, it has 2 Zr at 2.24 to 2.33 Å, 1 La at 2.44 Å and 2 O at 2.67 to 2.71 Å, where O had 3 Zr at 2.15 to 2.30 Å, 1 O at 2.56 Å and 1 La at 2.72 Å (of which 1 Zr is now 3.08 Å away), and lies 0.7 Å off the site.", "These energies put the crystal 65 meV per atom above its competing phases of other formulas, so it is taken as level with them, which narrows the chemical potentials' range or fixes them.", "At a charge of 0 the defect can capture a hole from the valence-band top, which frees 4.52 eV. The atoms then move, by 3.2 amu^½ Å in mass-weighted distance, and give 0.97 eV to phonons, so the emission peaks at 3.56 eV. Of that relaxation, 0.24 eV is the correction for the cell's size, mostly for the ions' polarisation beyond it. The motion and its forces are only those within the cell. By the forces that set off that motion, the phonons' mean energy is 46 meV, and so the Huang–Rhys factor is 21. That makes the band 0.50 eV wide at half its height in the cold, and 0.59 eV at 300 K. The two states' parabolas cross 3.3 eV up, which is the classical barrier to capture without light. Any error in HSE06's gap passes into these energies. Stiff modes rule the phonons' mean energy, so the Huang–Rhys factor is a lower bound. The hole is taken from its band's edge, though by this method it first traps itself in this crystal, by 1.03 eV, which would lower the zero-phonon line by as much. In our tests in GaN, this method's emission peaks were 0.15 to 0.9 eV too low.", "Much of the conduction-band bottom lies on La, whose 4f levels r²SCAN misplaces, so the defect's levels are less sure than usual.", "F₂ and O₂ are taken as no richer than at 1000 K and 1 bar, and all else is at 0 K. With the Fermi level less than 3.87 eV above the valence-band top its energy is below zero, so it would form until it had pushed the Fermi level back. No growth is in equilibrium with so unstable a crystal. Its own atoms' chemical potentials are on average 0.06 eV higher than those that are used, and one element's may be many times that, which would shift the formation energies, but not the levels.", "The level (0/−1) lies inside r²SCAN's own conduction band, and would leave the gap if it moved with that edge to HSE06's. By this method, the last electron at a charge of −1 is bound hardly more deeply, if at all, than one that traps itself in the perfect crystal, which gains 0.66 eV with its self-interaction avoided. So it may belong or pass to the host, and that charge may not be stable. Only the nearest neighbours are listed, so longer bonds may be left out. HSE06 often makes so wide a gap too narrow, by a few tenths of an eV or, in the widest, by over 2 eV, so levels may lie further from one edge or both than is given, and one just inside the true gap may be missed. The edges' error also passes into the formation energies of charged states, and of those with a shallow or localised carrier.", "The remaining notes are on the crystal's structure and ground state.", "Another structure of this formula, one built by analogy with a form of Y₄Zr₃O₁₂, in space group P-1, lies 24 meV per atom below the crystal."]}, "run_times": {"this_property": ["Our DFT code, r²SCAN single point (19 atoms, 36 k-points): 22 s on 4 vCPUs (AMD EPYC).", "Our DFT code, HSE06 single point with band energies (19 atoms, 3×3×3 k-mesh, bands at 6 k-points): 2.9 min on 16 vCPUs (AMD EPYC).", "Our DFT code, r²SCAN single point with band energies (19 atoms, 75 k-points, bands at 4 k-points): 12 s on 16 vCPUs (AMD EPYC).", "Our DFT code, r²SCAN DFPT Γ-point phonons, permittivity and Born charges with their ground state (19 atoms, 36 k-points, further k-points of its own for the field's response): 81 s on 16 vCPUs (AMD EPYC).", "pydefect, finite-size charge corrections, 22 runs: 2 to 3 s each on 4 vCPUs, summing to 58 s.", "Our DFT code, r²SCAN single point, 5 runs (57 atoms, 1 k-point): from 13 s (charged cell) to 23 s (spin-polarised) on 4 vCPUs (Intel Xeon), summing to 87 s.", "Our DFT code, r²SCAN single point with band energies (19 atoms, 75 k-points, bands at 13 k-points): 41 s on 4 vCPUs (Intel Xeon).", "Its runs, timed or not, include those on the perfect crystal, and any on an element, but not those behind its hull of competing phases."]}}